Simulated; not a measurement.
{"formula": "CaMn4O8", "space_group": "C2/m", "property": "refractive index and optical absorption", "method": {"name": "r²SCAN+U by independent particles, moved to HSE06's gap, without excitons, local fields, phonons or spin–orbit coupling", "program": "dft", "known_error": "We have no test on magnets, and in our tests on 54 other crystals with direct gaps over 1.2 eV, it missed the refractive index measured below the gap by 3% on average."}, "notes": ["In a magnet one shift for all transitions is crude, and those within an ion's own shell, which colour many such crystals, are missing.", "The onsets share the error of HSE06's gap. In our tests on 44 magnetic insulators of 3d metals, HSE06 missed the measured gap, mostly an edge of absorption, by 0.7 eV on average, and was usually too wide.", "Coordinates of k are in the reciprocal axes of the conventional cell.", "The remaining notes are on the crystal's structure and ground state.", "In our tests on oxides, the gap in r²SCAN with a U missed measured ones by 0.5 eV on average, and was about as often too wide as too narrow.", "r²SCAN+U can choose the wrong magnetic order, or give one to a crystal that really has none."], "caution": "The crystal's structure or ground state is in some doubt; see the notes after the results.", "structure": {"cell": {"a": 10.62, "b": 5.68, "c": 7.36, "beta": 130.17}, "sites": [["Ca", "2a", 0, 0, 0], ["Mn", "4h", 0, 0.2516, 0.5], ["Mn", "4i", 0.2616, 0, 0.5206], ["O", "4i", 0.0238, 0, 0.3476], ["O", "4i", 0.4859, 0, 0.6629], ["O", "8j", 0.2235, 0.2387, 0.306]], "relaxed_in": "r²SCAN+U (U = 1.7 eV on Mn)", "starting_structure": "a calculated one from the Alexandria database"}, "values": {"refractive_index_at_long_wavelengths": 2.08, "electronic_permittivity": 4.31, "refractive_index_at_589_nm": 2.16, "refractive_index_at_589_nm_by_polarisation": {"at 53° from c": 1.94, "at 13° from a": 2.22, "along b": 2.31}, "birefringence_at_long_wavelengths": 0.325, "birefringence_at_589_nm": 0.371, "abbe_number": 17, "onset_of_direct_absorption_at_1_per_μm_eV": 3.2, "onset_above_band_gap_eV": 0.61, "onset_of_direct_absorption_at_10_per_μm_eV": 4.39, "direct_absorption_at_589_nm_per_μm": 0, "efficiency_of_an_ideal_solar_cell_0.5_μm_thick_by_direct_absorption_percent": 2.1}, "ground_state": {"method": "r²SCAN+U", "program": "dft", "energy_above_hull_meV_per_atom": 38, "magnetic_order": "ferromagnetic", "kind_of_order_is_decided_in_this_method": false}, "notes_on_the_results": {"notes": ["Every transition is moved up by 1.50 eV, which makes the least direct gap 3.13 eV, as in HSE06. The band gap in HSE06 is 2.59 eV, and without phonons nothing is absorbed between the two.", "The transition across r²SCAN+U's least direct gap, at a point near k = (0, 0.27, 0.5), is weak: its Kane energy 2|p|²/m is 0.02 eV, as a mean over polarisations. The first transition at that point whose mean Kane energy is 1 eV or more lies 2.62 eV higher.", "Some polarisation reaches 1 per μm at 3.16 eV, and at 3.65 eV all of them do, a spread of 0.49 eV. The first polarisation lies at 8° from a and the last perpendicular to the ab plane, 81° apart.", "Up to 10 eV, the mean ε₂, smoothed, has peaks of 0.64 at 3.6 eV, 5.8 at 5.5 eV and 4.9 at 7.9 eV.", "Sunlight (AM1.5G) offers 5.1 mA/cm² above the band gap of 2.59 eV, of which a film 500 nm thick on a mirror, with no reflection at its front, absorbs 1.0 by direct transitions. With only the radiative loss of a perfect absorber with that gap, a film's efficiency would be 2.1%. With so indirect a gap a real film also absorbs with a phonon's help, as silicon does, and could be far more efficient.", "The remaining notes are on the crystal's structure and ground state.", "The magnetic order is undecided, since the lowest states are too close to rank with confidence.", "The gap depends on the order: in r²SCAN+U and on the same k-points, another state, with opposed spins and no net moment, has a gap that is 0.11 eV wider."]}, "run_times": {"this_property": ["HSE06 single point with band energies (13 atoms, 45 k-points, bands at 7 k-points, spin-polarised): 39 s on 16 vCPUs (AMD EPYC).", "r²SCAN+U single point with independent-particle optics, 2 runs (13 atoms, 256 k-points, spin-polarised): 35 s (1 k-point for the optics, 44 empty bands) and 9.4 min (63 empty bands) on 16 vCPUs (AMD EPYC).", "Together these used 2.8 vCPU-hours."]}}